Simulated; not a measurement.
{"formula": "Ba5O(PO4)3", "space_group": "P6_3/m", "property": "effective masses", "method": {"name": "r²SCAN without spin–orbit coupling or phonons, as the bare bands' conductivity masses, averaged over each edge's carriers at 300 K", "program": "The DFT code and BoltzTraP2 26.3.1"}, "notes": ["A carrier's mass is the harmonic mean over directions.", "The distance to the next band is the least at one k-point, among the states within 0.1 eV of the edge.", "The moments are held in their order, which a real crystal may have lost at 300 K. Another order, even of nearly the same energy, can halve or double a heavy mass.", "Values are capped at 50 mₑ. A heavier mass is only rough, and the interpolation's noise can make it far too light.", "The remaining notes are on the crystal's structure and ground state.", "Where the moments lie on non-metals, the gap in r²SCAN can be far narrower than a hybrid functional's.", "r²SCAN can choose the wrong magnetic order, or give one to a crystal that really has none."], "caution": "Some of these results are doubtful; see the notes after them.", "structure": {"cell": {"a": 10.25, "c": 7.747}, "sites": [["Ba", "4f", "1/3", "2/3", 0.0007], ["Ba", "6h", 0.02, 0.2662, 0.25], ["P", "6h", 0.4032, 0.367, 0.25], ["O", "2a", 0, 0, 0.25], ["O", "6h", 0.1356, 0.6564, 0.25], ["O", "6h", 0.5445, 0.1223, 0.25], ["O", "12i", 0.0832, 0.349, 0.5877]], "relaxed_in": "r²SCAN", "starting_structure": "a calculated one from the Alexandria database"}, "values": {"electron_mass_mₑ": 25, "electron_masses_by_direction_mₑ": {"in the ab plane": "over 50", "along c": 9.0}, "electron_density_of_states_mass_mₑ": 11, "effective_density_of_conduction_states_at_300_K_per_cm3": 8.9e+20, "conduction_bottom_at": "A", "distance_to_the_next_conduction_band_of_its_spin_eV": 4.26, "hole_mass_mₑ": 12, "hole_masses_by_direction_mₑ": {"in the ab plane": 27, "along c": 6.0}, "hole_density_of_states_mass_mₑ": 13, "effective_density_of_valence_states_at_300_K_per_cm3": 1.1e+21, "valence_top_at": "M", "distance_to_the_next_valence_band_of_its_spin_eV": 0.0}, "ground_state": {"method": "r²SCAN", "program": "dft", "energy_above_hull_meV_per_atom": 47, "magnetic_order": "antiferromagnetic"}, "notes_on_the_results": {"notes": ["Electrons, whose edge lies at A: 300 mₑ in the ab plane and 9.00 along c, with a harmonic mean of 25.5. Their density-of-states mass, with all bands and valleys, is 10.8 mₑ. At the edge's own wavevector, the next band of its spin lies 5.23 eV higher. Among the states within 0.1 eV of the edge, that vertical distance falls to about 4.26 eV.", "The gap of these bands, 1.56 eV, is well under HSE06's, 3.10, so their edges may be other states than the real ones, or have other shapes.", "The remaining notes are on the crystal's structure and ground state.", "In rougher runs, whose k-points may differ, another magnetic order lies only 2.7 meV per magnetic atom above the one that is given, and has a gap in r²SCAN that is about 0.3 eV narrower."], "on_the_method": {"known_error": "We have no test on magnets or on bands as narrow as its electrons' and holes', whose masses depend strongly on the functional, and whose real carriers often hop as small polarons."}}, "run_times": {"this_property": ["r²SCAN single point with band energies, 6 runs (42 atoms, 80 k-points, spin-polarised): from 46 s (bands at 16 k-points) to 4.3 min (bands at 160 k-points) on 16 vCPUs (AMD EPYC), summing to 20 min.", "BoltzTraP2, band interpolation and Boltzmann transport (42 atoms, 38 bands, 60 irreducible k-points): 6 s on 4 vCPUs (AMD EPYC).", "Together these used 5.2 vCPU-hours."]}}